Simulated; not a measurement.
{"title": "Dissociative adsorption, on Mo(110), with half a layer of O in threefold hollows (2×1): InMe₃ dissociates at its bond to Me", "sort": "dissociative adsorption", "process": "Steps of this sort occur in chemical vapour and atomic layer deposition. These molecules and this surface are one of many combinations that were calculated for comparison, and need not be a working process.", "equation": "InMe₃ → InMe₂* + Me*", "notation": "A star marks what is bound to the surface. Me is methyl.", "surface": "Mo(110), with half a layer of O in threefold hollows (2×1)", "molecules": ["InMe₃, trimethylindium (TMIn)"], "series": [{"series": "on several surfaces: InMe₃ dissociates at its bond to Me", "what_changes": "the surface", "here": "Mo(110), with half a layer of O in threefold hollows (2×1)"}, {"series": "on Mo(110), with half a layer of O in threefold hollows (2×1): MMe₃ dissociates at its bond to Me", "what_changes": "the central atom M", "here": "In"}], "method": {"slab": "The slab was cut from the bulk crystal, with 4 atomic layers. The lowest 2 are held at the bulk's places. The cell has r²SCAN+rVV10's own lattice constants. The pattern of O is borrowed from W(110). For this record DFT relaxed all but the 32 held atoms of the slab's 72 (Mo₆₄O₈), in a periodic cell of 10.89 by 10.89 Å at 109° (1.12 nm²) that is 25 Å high.", "dft": "Plane-wave PAW DFT in our DFT code, with a cutoff of 540 eV (around which the plane waves fade out), a 3×3 mesh of k-points centred on Γ, Gaussian smearing of 0.2 eV and a dipole correction. Each gas is one molecule in a box, at the same cutoff. Structures were converged on r²SCAN+rVV10's own forces, to 0.03 eV/Å unless a doubt says otherwise, by our optimiser, in which a learned potential only chooses the next point. Each energy is then a single point with a search for lower electronic states, magnetic ones included. The values in rev-vdW-DF2 and RPBE are such single points on r²SCAN+rVV10's structures, and not those methods' own minima or saddles. RPBE has no dispersion term, so can put a state that dispersion binds, as it does a large adsorbed molecule, far too high. The values on a finer k-mesh are single points on the same structures.", "search": "Paths were searched with the potential PET-MAD (PET-MAD-S 1.6, learned from r²SCAN without spin), with D3(BJ) added. From 16 choices of reacting atoms it relaxed 207 poses with the bonds half made, tried to climb from 37 of them to saddles, and drove the bonds from 20 other starts, and found 29 paths, repeats included. The choices were of these sorts: with the molecule's In brought to an O atom bonded to three Mo, and its C to a Mo atom bonded to ten Mo and one O; with the molecule's In brought to an O atom bonded to three Mo, and its C to a Mo atom bonded to ten Mo and two O; over one Mo atom; with the molecule's In brought to a Mo atom bonded to ten Mo and one O, and its C to a Mo atom bonded to ten Mo and one O; with the molecule's In brought to a Mo atom bonded to ten Mo and two O, and its C to a Mo atom bonded to ten Mo and one O; with the molecule's In brought to a Mo atom bonded to ten Mo and one O, and its C to a Mo atom bonded to ten Mo and two O. A second learned potential made 151 further searches for saddles and relaxed 200 poses of the adsorbed gas. The path that is given began as the second potential's proposal. 8 of the lowest paths were then tried in DFT. The record gives one that runs downhill from the gas if there is one, and otherwise the lowest, preferring those without side reactions. Each saddle has a negative curvature in DFT, and was followed down on both sides. A lower path, or another reaction altogether, may exist. Any barrier between the gas and the path's start wasn't searched for in DFT.", "zero_point_terms": "They are harmonic, from the vibrations of 15 atoms at and around the reacting bonds, with all the others held. Each is for r²SCAN+rVV10's own states, and needn't suit a method whose value is between others.", "warnings": "The optimiser's points go through the program's interface for dynamics, which can warn of a trajectory's energy whenever the search jumps to an unrelated structure. A real change of electronic state at a given structure shows against its single point, and is then listed as a doubt."}, "known_errors": ["This sort of step missed our check against measurements. Against 10 barriers from the gas to the dissociation of H₂, CH₄ and NH₃ on elemental metals, derived from experiments, r²SCAN+rVV10 was off by 0.34 eV on average (55% of their mean size), and too low in 9. Of 24 differences over 0.3 eV between those cases, r²SCAN+rVV10 had the right sign in 24, and was off by 0.26 eV (35%) on average. Most of the references are for a rigid face, where ours relaxes. That of H₂ on Ru is on the way in from the gas, where ours is a later saddle. No precursor was checked.", "In 97 random steps of this kind, searched with one potential, a second search with twice the tries found a path more than 0.1 eV lower, or one with no barrier, in 16, where barriers averaged 0.9 eV. Three slower ones hadn't ended, and neither search can find a mechanism that wasn't among its routes.", "On our structures, mostly of non-metals, VASP's single points repeated 133 of r²SCAN+rVV10's barriers to 0.008 eV on average (1% of their mean size), and 159 reaction energies to 0.012 eV (1%). A finer k-mesh moved such values by under 0.01 eV on average (under 1%), and by 0.17 eV at most.", "Energies are electronic ones, extrapolated to no smearing, with no zero-point, thermal or entropy terms and no spin–orbit coupling. They hold for this slab and coverage, and the slab's size wasn't varied for this case."], "doubts": ["Some of these results are doubtful; see the notes after them."], "reacting_bonds": {"site_and_mechanism": "with the molecule's In brought to a Mo atom bonded to ten Mo and one O, and its C to a Mo atom bonded to ten Mo and two O", "bonds_to_break": ["In73–C74"], "pairs_that_the_search_drew_together": ["In73–Mo49", "C74–Mo61"]}, "outcome": "One saddle was found on the path.", "values": [{"quantity": "barrier, for a later part of the step", "definition": "The energy of the saddle less that of the path's start.", "eV": null, "withheld_because": ["What the step parts has already parted in the path's start, and lies closer again at the saddle. So the path doesn't climb from the step's reactant, and that saddle may be a later rearrangement's."]}, {"quantity": "saddle's energy from the gas, for a later part of the step", "definition": "The energy of the saddle less that of the reactants apart. It's negative where the saddle lies below the gas's level.", "eV": null, "withheld_because": ["What the step parts has already parted in the path's start, and lies closer again at the saddle. So the path doesn't climb from the step's reactant, and that saddle may be a later rearrangement's."]}, {"quantity": "reverse barrier, for a part of the step", "definition": "The energy of the saddle less that of the path's end.", "eV": null, "withheld_because": ["What the step parts has already parted in the path's start, and lies closer again at the saddle. So the path doesn't climb from the step's reactant, and that saddle may be a later rearrangement's."]}, {"quantity": "adsorption energy", "definition": "The energy of the adsorbed complex less that of the reactants apart. It's negative where the gas binds, before it reacts. Only places near the reacting sites were searched.", "eV": {"r²SCAN+rVV10": -1.02, "rev-vdW-DF2": -0.78, "RPBE": 0.37, "r²SCAN+rVV10 on a finer k-mesh": -1.03}, "agreement": "The slab's 2 methods with dispersion agree on the sign, and span 0.24 eV, or 24% of r²SCAN+rVV10's value. RPBE, without dispersion, has the opposite sign to r²SCAN+rVV10.", "zero_point_term_to_add_eV": {"r²SCAN+rVV10": 0.01}}, {"quantity": "reaction energy", "definition": "The energy of the path's end less that of the reactants apart. It's negative where the step releases energy. The product is the minimum in which this path ends, and may not be the lowest.", "eV": {"r²SCAN+rVV10": -1.99, "rev-vdW-DF2": -1.66, "RPBE": -0.17, "r²SCAN+rVV10 on a finer k-mesh": -2.02}, "agreement": "The slab's 2 methods with dispersion agree on the sign, and span 0.33 eV, or 17% of r²SCAN+rVV10's value. RPBE, without dispersion, has the same sign as r²SCAN+rVV10.", "zero_point_term_to_add_eV": {"r²SCAN+rVV10": 0.07}}, {"quantity": "reaction energy to the lowest product found", "definition": "The same equation's energy, to the lowest product of a separate search over sites and conformers, which a learned potential proposed and DFT relaxed. No path to that product was calculated. This case's series take this value. Its route or site, before it relaxed: with the molecule's In brought to an O atom bonded to three Mo, and its C to a Mo atom bonded to ten Mo and two O. In it O65 is bonded to Mo53, Mo49, Mo54 and In73; In73 is bonded to C74, C82, O68, O65 and Mo53; C78 is bonded to H81, H80, H79, Mo58, Mo54 and Mo59.", "eV": {"r²SCAN+rVV10": -2.15, "rev-vdW-DF2": -1.82, "RPBE": -0.34, "r²SCAN+rVV10 on a finer k-mesh": -2.17}, "agreement": "The slab's 2 methods with dispersion agree on the sign, and span 0.33 eV, or 15% of r²SCAN+rVV10's value. RPBE, without dispersion, has the same sign as r²SCAN+rVV10."}], "notes": ["The first search's path had its top at -1.60 eV from the reactants apart in r²SCAN+rVV10, and a saddle at which none of the step's bonds was clearly changing. So the search was repeated from another seed. That gave a path whose saddles and end reach -1.60 eV, and whose last energy, with any further reactions, is -1.99 eV. It was less sound or not clearly better, so this record gives the first. The first's last energy is -1.99 eV.", "No rate is given, since the barrier or the vibrations that were calculated don't support one."], "states": {"about": "All of these are r²SCAN+rVV10's, unless a key names another method. An atom's number is its place in the cell, and a bonded neighbour is any atom within about 1.3 times the sum of the covalent radii, which at a saddle can be a mere contact. Energies count from the surface before the step, with any arriving gas far away. An imaginary wavenumber is from DFT's curvature along a direction that the optimiser's model gave, so its size is a lower limit. Where a molecule has no bound empty level, its LUMO is a state of its box. A d band's centre is taken from 10 eV below the Fermi level to 5 eV above. The dipole is the whole cell's, and is positive where its positive end is on top.", "in_order": [{"state": "the surface before the step", "is": "a minimum", "bonded_neighbours_Å": {"Mo49": "O65 2.02, 10 Mo at 2.60 to 3.18", "Mo61": "O72 2.04, O69 2.05, 10 Mo at 2.60 to 3.17"}, "bader_charges_e": {"Mo49": 0.37, "Mo61": 0.62}, "work_function_eV": 5.17, "d_band_centres_from_the_fermi_level_eV": {"Mo49": -0.53, "Mo61": -0.45}, "dipole_e_Å": -0.25}, {"state": "the arriving gas", "is": "a molecule of InC₃H₉", "lengths_Å": {"In73–C74": 2.17}, "bonded_neighbours_Å": {"In73": "C74 2.17, C78 2.17, C82 2.17", "C74": "H77 1.09, H76 1.09, H75 1.09, In73 2.17"}, "bader_charges_e": {"In73": 1.23, "C74": -0.38}, "homo_lumo_gap_eV": {"r²SCAN+rVV10": 4.75}}, {"state": "the adsorbed complex", "is": "a minimum off the path, the lowest that was found with the gas whole, which may lie at another site", "energy_eV": -1.02, "lengths_Å": {"In73–C74": 2.16, "In73–O65": 2.4, "H81–Mo50": 2.23}, "bonded_neighbours_Å": {"Mo50": "O66 2.07, 10 Mo at 2.60 to 3.21", "O65": "Mo49 2.06, Mo54 2.08, Mo53 2.08, In73 2.40", "In73": "C74 2.16, C82 2.18, C78 2.22, O65 2.40", "C74": "H76 1.09, H75 1.09, H77 1.09, In73 2.16", "H81": "C78 1.12"}, "bader_charges_e": {"Mo50": 0.41, "O65": -1.18, "In73": 1.3, "C74": -0.37, "H81": -0.12, "sum over the atoms from the gas": 0.04}, "work_function_eV": 4.98, "dipole_e_Å": -0.13, "other_bonds_since_the_reactants": "O65–In73 formed"}, {"state": "the path's start", "is": "a minimum", "energy_eV": -2.14, "lengths_Å": {"In73–C74": 5.48, "In73–Mo49": 3.68, "C74–Mo61": 3.82}, "bonded_neighbours_Å": {"Mo49": "O65 2.12, 10 Mo at 2.60 to 3.20", "Mo61": "O69 2.04, O72 2.04, 10 Mo at 2.60 to 3.17", "In73": "C78 2.14, C82 2.14, O65 2.26, O68 2.26, Mo53 3.28", "C74": "H77 1.10, H76 1.10, H75 1.10, Mo50 2.26, Mo62 2.46"}, "bader_charges_e": {"Mo49": 0.27, "Mo61": 0.63, "In73": 1.4, "C74": -0.49, "sum over the atoms from the gas": 0.32}, "work_function_eV": 4.04, "dipole_e_Å": 0.46, "other_bonds_since_the_reactants": "Mo50–C74, Mo53–In73, Mo62–C74, O65–In73 and O68–In73 formed"}, {"state": "the saddle", "is": "a saddle", "energy_eV": -1.6, "lengths_Å": {"In73–C74": 4.03, "In73–Mo49": 3.71, "C74–Mo61": 3.14}, "imaginary_wavenumber_per_cm": 112, "bonded_neighbours_Å": {"Mo49": "O65 2.13, 10 Mo at 2.62 to 3.17", "Mo61": "O72 2.05, O69 2.05, 10 Mo at 2.62 to 3.14", "In73": "C82 2.13, C78 2.14, O68 2.26, O65 2.27, Mo53 3.27", "C74": "H76 1.09, H77 1.09, H75 1.10, Mo50 2.24"}, "bader_charges_e": {"Mo49": 0.34, "Mo61": 0.65, "In73": 1.4, "C74": -0.39, "sum over the atoms from the gas": 0.36}, "work_function_eV": 4.17, "dipole_e_Å": 0.37, "other_bonds_since_the_reactants": "Mo50–C74, Mo53–In73, O65–In73 and O68–In73 formed"}, {"state": "the path's end", "is": "a minimum", "energy_eV": -1.99, "lengths_Å": {"In73–C74": 3.83, "In73–Mo49": 3.79, "C74–Mo61": 2.45}, "bonded_neighbours_Å": {"Mo49": "O65 2.16, C74 2.29, 10 Mo at 2.62 to 3.22", "Mo61": "O69 2.06, O72 2.08, C74 2.45, 10 Mo at 2.62 to 3.15", "In73": "C78 2.14, C82 2.14, O68 2.23, O65 2.30, Mo53 3.23", "C74": "H76 1.09, H77 1.10, H75 1.11, Mo49 2.29, Mo61 2.45, Mo50 2.54"}, "bader_charges_e": {"Mo49": 0.51, "Mo61": 0.74, "In73": 1.41, "C74": -0.51, "sum over the atoms from the gas": 0.3}, "work_function_eV": 4.04, "dipole_e_Å": 0.45, "other_bonds_since_the_reactants": "Mo49–C74, Mo50–C74, Mo53–In73, O65–In73 and O68–In73 formed"}]}, "structures": {"about": "Positions in Å of the reacting groups and the atoms that hold them, with the vacuum along +z. The slab is periodic in its plane, so two bonded atoms may be printed a cell apart. The minima and saddles are r²SCAN+rVV10's.", "the path's start": "Mo49 3.50 5.24 12.61; Mo50 2.62 7.74 12.72; Mo53 6.37 5.11 12.65; Mo61 0.91 5.11 12.69; Mo62 0.01 7.70 12.72; O65 4.99 5.99 13.92; O68 5.85 3.48 13.91; In73 5.36 4.71 15.74; C74 1.48 8.39 14.56; H75 1.63 9.43 14.90; H76 2.20 7.79 15.14; H77 0.49 8.09 14.93; C78 7.31 5.35 16.35; H79 7.40 5.38 17.43; H80 7.49 6.34 15.94; H81 8.05 4.66 15.94; C82 3.41 4.04 16.30; H83 3.27 4.09 17.38; H84 2.66 4.67 15.81; H85 3.27 3.02 15.96", "the saddle": "Mo49 3.52 5.22 12.63; Mo50 2.58 7.72 12.76; Mo53 6.38 5.10 12.65; Mo61 0.90 5.09 12.67; Mo62 -0.01 7.66 12.68; O65 5.03 5.97 13.93; O68 5.86 3.47 13.91; In73 5.45 4.69 15.76; C74 2.23 6.93 14.83; H75 1.69 7.79 15.26; H76 3.21 6.90 15.31; H77 1.66 6.04 15.10; C78 7.38 5.40 16.33; H79 7.48 5.46 17.41; H80 7.54 6.39 15.89; H81 8.14 4.72 15.94; C82 3.56 3.90 16.38; H83 3.19 4.43 17.26; H84 2.84 4.00 15.57; H85 3.69 2.85 16.62", "the path's end": "Mo49 3.52 5.19 12.71; Mo50 2.58 7.76 12.68; Mo53 6.38 5.11 12.63; Mo61 0.90 5.13 12.70; Mo62 -0.04 7.69 12.67; O65 5.09 5.99 13.95; O68 5.91 3.47 13.91; In73 5.71 4.71 15.76; C74 2.33 6.00 14.50; H75 2.34 7.08 14.78; H76 3.09 5.54 15.14; H77 1.37 5.64 14.89; C78 7.62 5.54 16.23; H79 7.75 5.61 17.31; H80 7.71 6.53 15.79; H81 8.41 4.90 15.82; C82 4.00 3.76 16.64; H83 3.42 4.45 17.25; H84 3.37 3.35 15.85; H85 4.36 2.95 17.27"}, "notes_on_the_results": {"doubts": ["At the path's start In73–C74 parted already. No saddle was located for that, and one may lie higher.", "At the saddle none of the step's own bonds is clearly forming or breaking: each is either well beyond a bond's length or little changed by the unstable mode, in which H75 moves most. So it's either a very loose saddle or that of another motion on the way, such as a group's turning. Values that rest on it are this path's, and a better path may lie lower."]}, "run_times": ["search for the step's paths with the learned potential PET-MAD and D3(BJ), 2 runs (85 atoms): 2,627 to 4,172 s each on 16 vCPUs (AMD EPYC).", "first guesses at the step's saddles with the learned potential PET-MAD and D3(BJ), 2 runs (85 atoms): 249 to 322 s each on 16 vCPUs (AMD EPYC).", "searches for saddles and their ends with a learned potential, and not DFT, 6 runs (85 atoms): 17 to 235 s each on one shared H100.", "turning groups about their bonds, with no energies, 2 runs: 2 s each on 4 vCPUs (AMD EPYC).", "relaxations with a learned potential, and not DFT, 3 runs (85 atoms): 22 to 43 s each on one shared H100.", "checks of the proposed structures with the learned potential PET-MAD and D3(BJ), 3 runs (85 atoms): 17 to 109 s each on 8 vCPUs (AMD EPYC, Intel Xeon).", "r²SCAN+rVV10 relaxation in our DFT code, with the learned potential PET-MAD choosing the steps, 12 runs (72 to 85 atoms): 118 to 1,015 s each on 16 vCPUs (AMD EPYC, Intel Xeon).", "r²SCAN+rVV10 single point in our DFT code, with a search for lower electronic states, 18 runs (72 to 85 atoms): 567 to 2,393 s each on 16 vCPUs (AMD EPYC, AMD EPYC 9R45, Intel Xeon, Intel Xeon Platinum 8488C).", "r²SCAN+rVV10 relaxation of a molecule in our DFT code, with the learned potential PET-MAD choosing the steps (13 atoms): 21 s on 8 vCPUs (AMD EPYC).", "r²SCAN+rVV10 single point of a molecule in our DFT code, with a search for lower electronic states, 2 runs (13 atoms): 23 to 51 s each on 8 vCPUs (AMD EPYC, Intel Xeon).", "r²SCAN+rVV10 search for saddles and their ends in our DFT code, with the learned potential PET-MAD choosing the steps, 2 runs (85 atoms): 9,563 to 14,519 s each on 16 vCPUs (AMD EPYC, Intel Xeon).", "search for the lowest product with the learned potential PET-MAD and D3(BJ) (85 atoms): 394 s on 16 vCPUs (AMD EPYC).", "rev-vdW-DF2 single point in our DFT code, with a search for lower electronic states, 3 runs (72 to 85 atoms): 614 to 1,161 s each on 16 vCPUs (Intel Xeon).", "RPBE single point in our DFT code, with a search for lower electronic states, 3 runs (72 to 85 atoms): 341 to 1,105 s each on 16 vCPUs (AMD EPYC, Intel Xeon).", "r²SCAN+rVV10 single point in our DFT code, with a search for lower electronic states, 3 runs (72 to 85 atoms): 626 to 1,834 s each on 32 vCPUs (AMD EPYC, Intel Xeon).", "rev-vdW-DF2 single point of a molecule in our DFT code, with a search for lower electronic states (13 atoms): 50 s on 8 vCPUs (Intel Xeon).", "RPBE single point of a molecule in our DFT code, with a search for lower electronic states (13 atoms): 12 s on 8 vCPUs (AMD EPYC).", "rev-vdW-DF2 single points on 3 structures in our DFT code, with a search for lower electronic states, 2 runs (85 atoms): 1,211 to 1,547 s each on 16 vCPUs (Intel Xeon).", "RPBE single points on 3 structures in our DFT code, with a search for lower electronic states, 2 runs (85 atoms): 2,073 to 2,866 s each on 16 vCPUs (AMD EPYC, Intel Xeon).", "r²SCAN+rVV10 single points on 3 structures in our DFT code, with a search for lower electronic states, 2 runs (85 atoms): 2,177 to 2,182 s each on 32 vCPUs (AMD EPYC).", "r²SCAN+rVV10 force constants by finite differences in our DFT code, 8 runs (72 to 85 atoms): 1,191 to 10,443 s each on 16 vCPUs (AMD EPYC, Intel Xeon).", "r²SCAN+rVV10 force constants by finite differences in our DFT code (13 atoms): 747 s on 8 vCPUs (Intel Xeon)."]}